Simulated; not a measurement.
{"formula": "NiPdSe2", "space_group": "P-1", "property": "Bader charges", "method": {"name": "r²SCAN, with Bader's analysis of the density", "program": "our DFT code", "known_error": "In our tests on over 100 crystals, our DFT code's and VASP's mean charges of an element differed by 0.01 e in the median, and by about 0.3 e at most, in perchlorates, where our DFT code's match a calculation with all the electrons."}, "notes": ["A Bader charge is not an oxidation state: in a salt it's usually smaller, and in an alloy it also counts how the atoms share the space.", "Our own script averages the atoms' charges, and gives any maximum of the density on a bond between two like atoms of a non-metal or metalloid to those atoms.", "Electrons between the atoms, as in an electride, count as an atom's unless the density has a maximum there.", "The remaining notes are on the crystal's structure and ground state.", "r²SCAN can give a metal moments that are too large, or that the real one lacks, and can choose the wrong order."], "caution": "The crystal's structure or ground state is in some doubt; see the notes after the results.", "values": {"mean_charges_e": {"Ni": 0.52, "Pd": 0.16, "Se": -0.34}, "mean_basin_volumes_Å3": {"Ni": 12.1, "Pd": 20.3, "Se": 25.4}}, "structure": {"cell": {"a": 5.145, "b": 5.456, "c": 6.353, "alpha": 87.32, "beta": 69.77, "gamma": 83.14}, "sites": [["Ni", "2i", 0.2339, 0.0837, 0.5211], ["Pd", "1a", 0, 0, 0], ["Pd", "1h", 0.5, 0.5, 0.5], ["Se", "2i", 0.027, 0.7206, 0.695], ["Se", "2i", 0.4489, 0.1653, 0.7828]], "relaxed_in": "r²SCAN", "starting_structure": "a calculated one from the Alexandria database"}, "ground_state": {"method": "r²SCAN", "program": "our DFT code", "energy_above_hull_meV_per_atom": 105, "magnetic_order": "antiferromagnetic"}, "notes_on_the_results": {"notes": ["The remaining notes are on the crystal's structure and ground state.", "The ground state's bands, in r²SCAN, touch or overlap only slightly, and that functional can close a real gap."]}, "run_times": {"this_property": ["Our DFT code, r²SCAN single point with Bader charges (16 atoms, 288 k-points, spin-polarised): 2.5 min on 16 vCPUs (AMD EPYC)."]}}